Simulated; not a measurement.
{"formula": "LaYS2F2", "space_group": "P4mm", "property": "spin–orbit splittings at the band edges", "method": {"name": "r²SCAN with spin–orbit coupling", "program": "dft", "known_error": "In our tests on 11 semiconductors with no atom heavier than tellurium, r²SCAN's split-off energies were typically 5% under the measured ones (in Carrier and Wei, arXiv:cond-mat/0403409), while its gaps are usually too narrow, and its spin splittings have had only one test against measurement (Sakano et al., arXiv:1205.3005)."}, "notes": ["The bands, and so the gap, were made self-consistent with spin–orbit coupling, with no atom moved.", "The remaining notes are on the crystal's structure and ground state.", "The gap in r²SCAN is typically 20 to 30% too narrow, by our tests."], "structure": {"cell": {"a": 3.919, "c": 6.918}, "sites": [["La", "1a", 0, 0, 0], ["Y", "1b", 0.5, 0.5, 0.4581], ["S", "1a", 0, 0, 0.5713], ["S", "1b", 0.5, 0.5, 0.8659], ["F", "2c", 0.5, 0, 0.2359]], "relaxed_in": "r²SCAN", "starting_structure": "a calculated one from the Open Quantum Materials Database"}, "values": {"r²SCAN_gap_without_the_coupling_eV": 1.78, "r²SCAN_gap_with_the_coupling_eV": 1.73, "valence_top_at": "Γ", "conduction_bottom_at": "Γ", "valence_split_off_energy_eV": 0.15, "valence_spin_splitting_meV": 0, "valence_spin_splitting_coefficient_α_eV_Å": "under 0.05", "conduction_spin_splitting_meV": 0, "conduction_spin_splitting_coefficient_α_eV_Å": "under 0.05"}, "ground_state": {"method": "r²SCAN", "program": "dft", "energy_above_hull_meV_per_atom": 32, "magnetic_order": "none"}, "notes_on_the_results": {"notes": ["Without the coupling, the valence edge at Γ has three levels within 36 meV. With it, the second pair of levels there lies 25 meV lower than the first, and the third 166 meV lower. That fits one threefold level which the crystal field has split, with a split-off energy of 150 meV, though the levels' orbitals weren't examined.", "Without the coupling, the conduction edge isn't a threefold level that lies clear of the other bands, so it gets no split-off energy.", "Spins at the valence edge: the band's two branches lie within 1 meV of each other. Near Γ they have no splitting that is linear in k, or one with a coefficient under 0.05 eV Å.", "Spins at the conduction edge: the band's two branches lie within 1 meV of each other. Near Γ they have no splitting that is linear in k, or one with a coefficient under 0.05 eV Å. The fit gives about 0.021, which is too small to be resolved here."]}, "run_times": {"this_property": ["r²SCAN+SOC single point with band energies (6 atoms, 96 k-points, with a search for the band edges over many further k-points): 11 s on 16 vCPUs (AMD EPYC)."]}}